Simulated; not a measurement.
{"formula": "V5GaC2", "space_group": "Immm", "property": "Bader charges", "method": {"name": "r²SCAN, with Bader's analysis of the density", "program": "our DFT code", "known_error": "In our tests on over 100 crystals, our DFT code's and VASP's mean charges of an element differed by 0.01 e in the median, and by about 0.3 e at most, in perchlorates, where our DFT code's match a calculation with all the electrons."}, "notes": ["Sites are numbered by element in the order of the structure's list, and are given only where an element's atoms differ by 0.05 e or more.", "A Bader charge is not an oxidation state: in a salt it's usually smaller, and in an alloy it also counts how the atoms share the space.", "Our own script averages the atoms' charges, and gives any maximum of the density on a bond between two like atoms of a non-metal or metalloid to those atoms.", "Electrons between the atoms, as in an electride, count as an atom's unless the density has a maximum there."], "values": {"mean_charges_e": {"V": 0.94, "Ga": -0.95, "C": -1.88}, "charges_of_unlike_sites_e": {"V1": 0.59, "V2": 1.03}, "mean_basin_volumes_Å3": {"V": 10.1, "Ga": 17.4, "C": 11.2}}, "structure": {"cell": {"a": 3.057, "b": 5.385, "c": 10.996}, "sites": [["V", "2a", 0, 0, 0], ["V", "8l", 0, 0.2542, 0.3475], ["Ga", "2d", 0.5, 0, 0.5], ["C", "4i", 0, 0, 0.1978]], "relaxed_in": "r²SCAN", "starting_structure": "a calculated one from the Alexandria database"}, "ground_state": {"method": "r²SCAN", "program": "our DFT code", "energy_above_hull_meV_per_atom": 48, "magnetic_order": "none"}, "run_times": {"this_property": ["Our DFT code, r²SCAN single point with Bader charges (8 atoms, 1,024 k-points): 34 s on 4 vCPUs (AMD EPYC)."]}}